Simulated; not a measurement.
{"material": "amorphous SiO₂/largely crystalline HfO₂ with an oxide layer of 50% B and 50% Sc, at 10.9×10¹⁴ cations/cm²", "family": "thinner and thicker dipole layers between amorphous silica and largely crystalline hafnia", "design": {"dopant": "Sc", "codopant": "B", "share": 50, "cations": 12}, "added_cations_1e14_per_cm2": {"B": 5.44, "Sc": 5.44}, "method": "Learned potentials made this structure. NEP89 quenched the two films, and PET-MAD relaxed them, and then, with every mass set to 25 u, melted the middle of the stack at 5000 K, held it at 3200 K for 4.5 ps, cooled it to 1400 K in 9 ps and then to 100 K, and relaxed it. r²SCAN at 500 eV (PAW, Γ point, dipole correction) then relaxed it for up to 12 steps, towards 0.12 eV/Å. Atoms tagged 0 stayed where the potentials put them, and those tagged 2 moved as one body. The undoped stacks' and crystalline oxides' values were calculated beforehand in the DFT code, with the same PAW files. A threshold shift is the vacuum step of a blank, which is the same stack with a layer of HfO₂, less this stack's. The blank's layer has as many cations as this one. What HSE06 adds to the blank is taken from a blank with eight. No cell was tested for whether bonds still join the silica to the hafnia.", "check_against_measurements": "At this dose the method failed its check. With La, Al and Y, mean shifts from the blank were 0.37 V off, where predicting no shift gives 0.29, though the three came out in the measured order. From the stack with no layer, which wasn't the check's zero, they were 0.20 V off. The measured values were interpolated or scaled from other doses, and the other elements and quantities are unchecked at this one. No measured shift was compared for B. Measured with Sc alone, in other stacks: −0.05 V for a whole film of its oxide, with fixed charge taken out (Adachi et al., ECS Transactions 11(4), 157, 2007).", "limits": "There is no silicon channel, gate metal or fixed charge, and the layer was put at the interface by hand. The potentials have no explicit long-range electrostatics. PET-MAD's energies favour large dipoles more than r²SCAN's do, so it probably exaggerates differences between layers. The slab's free faces can set its gap. The melt's height is fixed by an assumed volume for each oxide, which the added thickness mostly repeats.", "note": "This is one small glass. Its step scatters from glass to glass by 0.6 to 1.2 V, depending on the layer, so only the mean of many is a prediction. A state's shares are as the DFT code divides it among the atoms, and another division would give other shares.", "zero_of_the_shifts": "The blank only adds HfO₂ to HfO₂, which should shift nothing, yet its vacuum step lies 0.41 ± 0.05 V from that of the stack with no layer, for an unknown cause. So the zero of these shifts is unsure by about that much, and those from the blank were mostly more negative than the measured ones. This layer's mean shift is negative from the blank and positive from the stack with no layer, so the calculation doesn't show which way it moves a threshold.", "threshold_shift_of_all_cells_V": {"mean": -0.246, "standard_error": 0.081, "cells": 127, "mean_from_the_stack_with_no_layer": 0.161}, "r2SCAN": {"vacuum_step_hafnia_less_silica_eV": -2.535, "slab_gap_eV": 3.713, "highest_filled_state_shares": {"Si": 0.03, "O": 0.96, "Hf": 0.0, "B": 0.0, "Sc": 0.01}, "lowest_empty_state_shares": {"Si": 0.0, "O": 0.42, "Hf": 0.55, "B": 0.0, "Sc": 0.02}, "threshold_shift_V": -0.026, "largest_force_left_eV_per_angstrom": 0.081, "dopants": {"B": {"effective_coordination_number": 2.82, "oxygen_bond_angstrom": 1.368, "share_of_its_oxygens_on_Si": 0.38, "share_of_its_oxygens_on_Hf": 0.38}, "Sc": {"effective_coordination_number": 4.34, "oxygen_bond_angstrom": 2.029, "share_of_its_oxygens_on_Si": 0.35, "share_of_its_oxygens_on_Hf": 0.61}}, "Si_O_Si_bridges": 40, "oxygens_on_one_Si": 16, "O_O_bonds": 0}, "structure_from_the_learned_potentials": {"cell_angstrom": [10.5, 10.5, 30.0], "elements": "Si O O O O O Si Si Si O O Si O O O O Si O Si O O Si Si O O O Si O O Si O O Si Si O Si O Si O O Si Si Si O O O O O Si O O O O O O O O O Si O O O Si O Si O Si O O O Si O Hf Hf Hf O O O O O O O O O O O O Hf Hf Hf O O Hf Hf Hf O Hf Hf O Hf Hf O O O O O Hf O O O Hf Hf O Hf O O O Hf O Hf O O O O O O O O Hf O O O O O O Hf Hf Hf O Hf O O O O B O O O Sc O B O Sc O B O Sc O O O Sc O B B O O O Sc O O O Sc O B", "tags": "111000101110100101011000000101000111100011001001010100101011011010010101222211222112211111121122212121211122111121112212211112222212212122211122111111111111111111111111111111", "positions_angstrom": [[9.673, 8.421, 17.604], [9.296, 5.047, 9.92], [4.652, 10.145, 10.293], [1.648, 9.165, 5.789], [3.771, 7.743, 5.411], [7.476, 1.032, 6.052], [0.822, 2.871, 12.888], [8.667, 5.42, 8.465], [5.524, 4.718, 12.266], [0.573, 1.295, 12.741], [6.139, 3.726, 11.17], [5.131, 8.196, 6.198], [0.192, 9.242, 12.301], [7.151, 5.95, 8.345], [3.136, 3.356, 7.354], [5.466, 7.88, 11.873], [9.757, 3.975, 6.443], [2.935, 7.603, 12.588], [4.71, 3.02, 7.326], [4.146, 2.009, 11.13], [1.533, 4.355, 9.523], [0.182, 9.459, 6.405], [2.316, 7.725, 6.107], [6.136, 0.165, 8.074], [9.752, 8.157, 6.068], [8.655, 4.036, 7.631], [6.038, 0.501, 6.514], [2.196, 0.098, 11.037], [9.465, 2.635, 5.638], [0.318, 4.842, 10.546], [4.958, 1.707, 6.388], [1.26, 6.576, 5.688], [10.224, 6.617, 6.253], [3.721, 0.456, 11.36], [2.427, 3.167, 12.95], [5.511, 2.478, 10.385], [10.234, 1.564, 15.858], [5.891, 5.716, 7.356], [1.317, 1.88, 8.656], [0.708, 3.971, 7.16], [6.158, 10.409, 9.691], [4.044, 7.204, 11.536], [0.189, 0.71, 8.815], [9.818, 6.382, 7.824], [7.024, 9.498, 13.195], [0.458, 9.828, 7.981], [9.933, 0.17, 5.689], [6.629, 1.316, 10.361], [9.016, 1.282, 6.405], [0.149, 3.646, 11.655], [6.062, 6.858, 6.182], [10.289, 0.452, 10.334], [9.345, 1.273, 8.026], [4.539, 5.926, 8.248], [3.535, 7.577, 10.06], [2.402, 7.455, 7.717], [0.842, 5.546, 19.409], [9.585, 5.311, 5.515], [0.68, 0.094, 11.646], [0.693, 6.201, 11.283], [4.741, 8.423, 7.769], [3.949, 0.132, 12.929], [3.804, 0.04, 14.526], [5.104, 2.772, 8.871], [6.906, 8.592, 11.878], [5.697, 9.625, 5.692], [1.774, 3.389, 8.225], [8.052, 7.372, 12.043], [5.662, 4.224, 6.756], [6.753, 5.519, 12.925], [3.788, 7.325, 8.524], [7.1, 9.266, 10.385], [4.365, 4.441, 24.149], [7.865, 9.693, 24.167], [6.115, 1.776, 23.052], [7.865, 0.661, 22.775], [4.699, 10.247, 17.717], [9.623, 3.857, 16.292], [6.117, 8.399, 24.536], [4.366, 3.188, 22.564], [7.869, 8.442, 22.582], [10.137, 9.894, 20.345], [2.557, 7.117, 21.002], [6.113, 5.588, 24.582], [6.112, 0.342, 24.588], [4.091, 8.451, 19.269], [8.32, 5.727, 18.417], [3.77, 1.427, 16.944], [4.64, 10.282, 19.729], [7.083, 6.746, 17.033], [6.504, 9.85, 20.204], [4.365, 0.66, 22.767], [9.857, 4.228, 18.348], [1.153, 8.414, 20.379], [4.365, 9.695, 24.164], [0.865, 0.662, 22.768], [0.865, 4.442, 24.155], [7.77, 5.801, 20.323], [4.368, 8.44, 22.581], [4.139, 8.208, 17.136], [7.864, 4.44, 24.153], [2.674, 0.904, 15.31], [2.615, 0.345, 24.585], [8.525, 2.702, 18.542], [3.812, 8.984, 14.989], [8.344, 8.656, 18.513], [2.617, 7.031, 23.061], [9.612, 3.149, 24.528], [6.366, 4.242, 20.193], [9.245, 7.263, 20.881], [4.272, 6.555, 19.903], [0.963, 1.113, 19.994], [9.618, 8.401, 24.538], [8.287, 9.095, 20.512], [9.652, 1.738, 20.966], [8.369, 0.043, 15.847], [7.866, 5.916, 22.769], [9.614, 1.779, 23.056], [10.39, 9.894, 16.914], [9.617, 7.032, 23.062], [2.617, 5.589, 24.582], [3.415, 4.688, 20.241], [2.308, 10.034, 20.317], [9.163, 4.372, 20.492], [5.492, 6.589, 18.247], [2.616, 3.149, 24.52], [0.861, 3.189, 22.57], [9.616, 0.344, 24.589], [2.615, 1.778, 23.051], [7.865, 3.189, 22.567], [4.209, 1.741, 19.061], [9.615, 5.589, 24.582], [0.867, 5.914, 22.768], [0.785, 2.992, 19.178], [0.866, 8.439, 22.581], [7.956, 2.686, 20.375], [0.865, 9.696, 24.163], [6.116, 7.031, 23.061], [6.114, 3.147, 24.521], [4.602, 3.102, 20.438], [6.141, 6.918, 20.919], [3.993, 6.623, 15.945], [4.367, 5.914, 22.764], [2.615, 8.401, 24.535], [7.898, 6.257, 12.899], [2.759, 6.54, 18.303], [4.238, 3.267, 16.696], [8.979, 6.028, 13.674], [10.409, 7.364, 12.601], [4.699, 3.923, 13.474], [1.525, 5.974, 18.243], [6.123, 1.801, 20.963], [2.747, 7.194, 14.46], [9.151, 7.404, 16.437], [3.25, 4.071, 13.525], [1.662, 0.716, 17.956], [1.453, 4.142, 20.702], [6.161, 8.387, 16.32], [0.123, 3.374, 14.291], [0.794, 5.567, 17.133], [6.677, 9.885, 15.094], [4.373, 5.603, 11.576], [9.586, 0.412, 16.15], [10.118, 2.882, 15.482], [5.136, 0.717, 15.274], [2.21, 9.069, 16.992], [0.395, 8.023, 18.559], [10.145, 5.833, 15.399], [2.888, 5.074, 14.323], [6.62, 5.362, 15.838], [2.487, 2.176, 20.967], [4.72, 4.806, 15.604], [0.777, 7.066, 14.428], [1.399, 10.058, 17.274]]}, "structure_after_r2SCAN": {"cell_angstrom": [10.5, 10.5, 30.0], "elements": "Si O O O O O Si Si Si O O Si O O O O Si O Si O O Si Si O O O Si O O Si O O Si Si O Si O Si O O Si Si Si O O O O O Si O O O O O O O O O Si O O O Si O Si O Si O O O Si O Hf Hf Hf O O O O O O O O O O O O Hf Hf Hf O O Hf Hf Hf O Hf Hf O Hf Hf O O O O O Hf O O O Hf Hf O Hf O O O Hf O Hf O O O O O O O O Hf O O O O O O Hf Hf Hf O Hf O O O O B O O O Sc O B O Sc O B O Sc O O O Sc O B B O O O Sc O O O Sc O B", "tags": "111000101110100101011000000101000111100011001001010100101011011010010101222211222112211111121122212121211122111121112212211112222212212122211122111111111111111111111111111111", "positions_angstrom": [[9.786, 8.594, 17.558], [9.316, 5.057, 9.917], [4.738, 10.187, 10.325], [1.648, 9.165, 5.789], [3.771, 7.743, 5.411], [7.476, 1.032, 6.052], [0.952, 2.99, 12.88], [8.667, 5.42, 8.465], [5.666, 4.768, 12.213], [0.689, 1.418, 12.722], [6.261, 3.785, 11.1], [5.131, 8.196, 6.198], [0.329, 9.354, 12.368], [7.151, 5.95, 8.345], [3.136, 3.356, 7.354], [5.577, 7.926, 11.834], [9.757, 3.975, 6.443], [3.071, 7.644, 12.592], [4.71, 3.02, 7.326], [4.281, 2.059, 11.182], [1.555, 4.378, 9.508], [0.182, 9.459, 6.405], [2.316, 7.725, 6.107], [6.136, 0.165, 8.074], [9.752, 8.157, 6.068], [8.655, 4.036, 7.631], [6.038, 0.501, 6.514], [2.274, 0.209, 11.012], [9.465, 2.635, 5.638], [0.354, 4.911, 10.516], [4.958, 1.707, 6.388], [1.26, 6.576, 5.688], [10.224, 6.617, 6.253], [3.804, 0.518, 11.366], [2.557, 3.286, 12.929], [5.603, 2.519, 10.361], [10.35, 1.716, 15.845], [5.891, 5.716, 7.356], [1.317, 1.88, 8.656], [0.708, 3.971, 7.16], [6.225, 10.447, 9.68], [4.155, 7.247, 11.514], [0.189, 0.71, 8.815], [9.818, 6.382, 7.824], [7.117, 9.572, 13.142], [0.458, 9.828, 7.981], [9.933, 0.17, 5.689], [6.721, 1.359, 10.32], [9.016, 1.282, 6.405], [0.24, 3.77, 11.681], [6.062, 6.858, 6.182], [10.331, 0.469, 10.353], [9.345, 1.273, 8.026], [4.539, 5.926, 8.248], [3.582, 7.609, 10.062], [2.402, 7.455, 7.717], [0.983, 5.754, 19.396], [9.585, 5.311, 5.515], [0.773, 0.193, 11.651], [0.73, 6.304, 11.193], [4.741, 8.423, 7.769], [3.994, 0.164, 12.93], [3.877, 0.14, 14.525], [5.104, 2.772, 8.871], [7.007, 8.65, 11.835], [5.697, 9.625, 5.692], [1.774, 3.389, 8.225], [8.165, 7.449, 12.004], [5.662, 4.224, 6.756], [6.898, 5.567, 12.87], [3.788, 7.325, 8.524], [7.194, 9.313, 10.343], [4.495, 4.654, 24.126], [7.996, 9.907, 24.144], [6.245, 1.99, 23.029], [7.995, 0.875, 22.751], [4.858, 10.421, 17.694], [9.779, 4.01, 16.284], [6.247, 8.613, 24.513], [4.496, 3.402, 22.541], [7.999, 8.656, 22.558], [10.252, 10.095, 20.302], [2.698, 7.328, 20.982], [6.243, 5.802, 24.558], [6.242, 0.556, 24.565], [4.265, 8.637, 19.258], [8.464, 5.924, 18.391], [3.935, 1.584, 16.9], [4.783, 10.469, 19.686], [7.207, 6.939, 17.004], [6.654, 10.076, 20.173], [4.495, 0.874, 22.744], [9.982, 4.427, 18.332], [1.245, 8.562, 20.343], [4.495, 9.909, 24.14], [0.995, 0.876, 22.744], [0.995, 4.656, 24.131], [7.893, 5.993, 20.287], [4.498, 8.654, 22.557], [4.256, 8.374, 17.108], [7.994, 4.654, 24.129], [2.777, 1.039, 15.312], [2.745, 0.559, 24.562], [8.646, 2.905, 18.52], [3.869, 9.094, 15.018], [8.458, 8.836, 18.469], [2.747, 7.244, 23.038], [9.742, 3.362, 24.504], [6.495, 4.438, 20.164], [9.4, 7.463, 20.861], [4.414, 6.744, 19.886], [1.087, 1.29, 19.975], [9.748, 8.615, 24.514], [8.415, 9.286, 20.464], [9.767, 1.939, 20.948], [8.499, 0.181, 15.811], [7.996, 6.13, 22.746], [9.744, 1.993, 23.033], [10.514, 10.057, 16.887], [9.747, 7.246, 23.039], [2.747, 5.803, 24.559], [3.551, 4.881, 20.21], [2.4, 10.196, 20.282], [9.279, 4.569, 20.469], [5.643, 6.747, 18.244], [2.746, 3.363, 24.496], [0.991, 3.402, 22.547], [9.746, 0.558, 24.565], [2.745, 1.992, 23.027], [7.995, 3.403, 22.544], [4.32, 1.925, 19.022], [9.745, 5.803, 24.559], [0.997, 6.127, 22.745], [0.897, 3.188, 19.184], [0.996, 8.653, 22.557], [8.077, 2.883, 20.345], [0.995, 9.909, 24.14], [6.246, 7.245, 23.037], [6.244, 3.361, 24.498], [4.722, 3.284, 20.4], [6.287, 7.132, 20.902], [4.162, 6.753, 15.948], [4.497, 6.128, 22.74], [2.745, 8.615, 24.511], [8.024, 6.332, 12.857], [2.888, 6.751, 18.286], [4.437, 3.407, 16.64], [9.099, 6.133, 13.65], [10.53, 7.46, 12.562], [4.857, 3.982, 13.434], [1.657, 6.172, 18.219], [6.233, 2.002, 20.942], [2.882, 7.273, 14.458], [9.274, 7.582, 16.388], [3.414, 4.152, 13.508], [1.744, 0.911, 17.953], [1.594, 4.339, 20.676], [6.28, 8.563, 16.28], [0.286, 3.51, 14.291], [0.93, 5.752, 17.115], [6.815, 10.032, 15.029], [4.501, 5.652, 11.55], [9.713, 0.563, 16.12], [10.265, 3.031, 15.472], [5.234, 0.813, 15.23], [2.338, 9.262, 17.037], [0.491, 8.186, 18.522], [10.249, 5.971, 15.375], [3.089, 5.16, 14.323], [6.799, 5.552, 15.803], [2.625, 2.373, 20.944], [4.909, 4.954, 15.556], [0.91, 7.128, 14.383], [1.511, 10.246, 17.277]]}, "run_times": ["melt and quench of 2 cells with the learned potential PET-MAD, 64 runs (174 atoms): 3,039 to 5,379 s each on 4 vCPUs (AMD EPYC).", "r²SCAN relaxation, 127 runs (174 atoms): 98 to 826 s each on 16 vCPUs (AMD EPYC, Intel Xeon).", "HSE06 single point, 4 runs (174 atoms): 584 to 919 s each on 16 vCPUs (AMD EPYC, Intel Xeon)."]}